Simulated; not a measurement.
{"formula": "HfNb3Mn4", "space_group": "P4/mmm", "property": "plasma frequency and Fermi velocity", "method": {"name": "r²SCAN", "program": "The DFT code and BoltzTraP2 26.3.1", "known_error": "In our tests on 28 metals, its plasma frequencies missed the measured ones by 13% in the median and were mostly too high, most of all in the magnets Fe and FeSn, at 1.7 and 2.6 times the measured."}, "notes": ["BoltzTraP2 interpolated the bands from 2783 irreducible k-points. The sums over the Fermi surface are at 300 K, without spin–orbit coupling. The plasma frequency is Drude's, unscreened. All electrons are taken to have one mean free path λ, which isn't calculated. Correlations that make electrons heavier are left out."], "values": {"plasma_frequency_eV": 5.27, "rms_fermi_velocity_1e5_m_per_s": 6.28, "resistivity_times_mean_free_path_1e-16_ohm_m2": 12.0}, "structure": {"cell": {"a": 4.34, "c": 6.148}, "sites": [["Hf", "1a", 0, 0, 0], ["Nb", "1b", 0, 0, 0.5], ["Nb", "1c", 0.5, 0.5, 0], ["Nb", "1d", 0.5, 0.5, 0.5], ["Mn", "4i", 0, 0.5, 0.2557]], "relaxed_in": "r²SCAN", "starting_structure": "a calculated one from the Alexandria database"}, "ground_state": {"method": "r²SCAN", "program": "dft", "energy_above_hull_meV_per_atom": 107, "magnetic_order": "none"}, "notes_on_the_results": {"notes": ["On their own k-mesh, these sums have 0.39 states per eV and atom at the Fermi level.", "The resistivity times λ is 12.1 × 10⁻¹⁶ Ω m² in the ab plane and 12.0 along c, with a harmonic mean of 12.0."]}, "run_times": {"this_property": ["r²SCAN single point with band energies, 2 runs (8 atoms, 392 k-points): 16 s (bands at 75 k-points) and 21 s (bands at 168 k-points) on 4 vCPUs (AMD EPYC).", "r²SCAN single point with band energies, 8 runs (8 atoms, 392 k-points): from 9 s (bands at 320 k-points) to 21 s (bands at 1,392 k-points) on 16 vCPUs (AMD EPYC), summing to 1.9 min.", "BoltzTraP2, band interpolation and Boltzmann transport, 5 runs (8 atoms, 9 bands): from 6 s (75 irreducible k-points) to 62 s (2,783 irreducible k-points) on 4 vCPUs (AMD EPYC), summing to 91 s.", "Together these used 38 vCPU-minutes."]}}